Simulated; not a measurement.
{"formula": "Cu2SbAs", "space_group": "Amm2", "property": "optical response and colour of a metal", "method": {"name": "r²SCAN", "program": "dft", "known_error": "In our tests on 21 metals, its reflectance near 633 nm missed the measured one by 4 percentage points in the median, but by 19 to 28 in copper, TiN and AuAl₂, and in an earlier test by 38 in VN."}, "notes": ["The spectrum is that of independent particles, without local fields or spin–orbit coupling. The free electrons' damping isn't calculated, but taken as 0.1 eV. The transitions between bands are smeared by 0.1 eV, and their lifetimes, which would smooth peaks and dips, are left out.", "r²SCAN puts the filled d bands of Cu too high, so any transitions from them begin too low, in a true metal by some tenths of an eV.", "The lowest plasmon is taken as the first energy at which ε₁ rises through zero with an ε₂ under 2, or under 5 if that zero is sharp. The strongest peak of energy loss can lie far higher. Over 8 eV ε₁ often grazes zero, so the plasmon can be many eV wide, and another zero could have counted. Its energy hasn't been tested against measurement."], "structure": {"cell": {"a": 4.394, "b": 4.498, "c": 7.779}, "sites": [["Cu", "2a", 0, 0, 0], ["Cu", "2b", 0.5, 0, 0.1545], ["Sb", "2a", 0, 0, 0.3365], ["As", "2b", 0.5, 0, 0.8362]], "relaxed_in": "r²SCAN", "starting_structure": "a calculated one from the Alexandria database"}, "values": {"unscreened_plasma_energy_of_free_electrons_eV": 6.0, "least_unscreened_plasma_energy_over_polarisations_eV": 3.0, "polarisation_of_plasmon_and_onset": "along b", "lowest_plasmon_eV": 15.96, "interband_onset_eV": null, "reflectance_percent": {"450 nm": 55, "550 nm": 63, "633 nm": 63, "650 nm": 64}, "permittivity_at_633_nm": {"ε1": -8.7, "ε2": 10}, "interband_ε2": {"0.5 eV": 81, "0.75 eV": 36, "1 eV": 25, "1.25 eV": 16, "1.5 eV": 17, "2 eV": 9.5, "3 eV": 6.1, "5 eV": 11}, "plasmonic_quality_−ε1/ε2_at_633_nm": 0.87, "colour_CIELAB": {"L*": 83, "a*": -3, "b*": 6, "C*": 7}, "sunlight_absorbed_by_an_opaque_piece_percent": 36, "daylight_through_a_10_nm_film_percent": 31, "width_of_hyperbolic_range_eV": 0.43, "absorption_of_a_small_sphere_in_water_um2_per_um3": {"400 to 700 nm": 21, "700 to 1350 nm": 4.0}, "mean_interband_ε2_from_800_to_2500_nm": 30}, "ground_state": {"method": "r²SCAN", "program": "dft", "energy_above_hull_meV_per_atom": 95, "magnetic_order": "none"}, "notes_on_the_results": {"notes": ["A reflectance is a flat surface's at normal incidence, and the colour is that of its mirror reflection in daylight. They and ε are means over polarisations. The film is free-standing, and the sunlight is AM1.5G. The sphere is far smaller than the wavelength, and a value for a range is a mean over photon energy.", "The crystal is so anisotropic that the film is calculated from the whole tensor of ε, and not from its mean. The film's value is the daylight that passes through flat grains which are much wider than the wavelength, averaged over all their orientations, for unpolarised light that falls face on. A single crystal 10 nm thick would pass 23 to 40%, depending on its orientation. A film whose grains are far smaller than its thickness would pass 33%, by Bruggeman's effective medium. We haven't tested either model of the grains against a measured film, and grains of a size between them can give a value outside both.", "The free electrons' plasma energy is 6.00 eV (6.4 along a, 7.7 along b and 3.0 along c). The plasmon is given for light polarised along b, where the crystal conducts best. That polarisation's ε₁ first rises through zero at 3.51 eV, but with an ε₂ of 5.1 that is too damped to count as a plasmon. The lowest zero that is sharp, or has little loss, is the plasmon at 15.96 eV.", "Up to 8 eV, the mean ε₂ of the transitions between bands has a local peak of 16 at 4.3 eV. For light polarised along b, the ε₂ of the transitions between bands is already over 1 at 0.3 eV, the lowest energy that is looked at, so no onset is given. A clear window, in which it stays under 1 just above the plasmon, is looked for only where the plasmon lies under 5 eV.", "At 633 nm, by axis, ε is −18 + 16i along a, −17 + 7.6i along b and 8.7 + 6.7i along c. Depending on the polarisation, it reflects 75% along a, 83% along b and 31% along c, a contrast of 52 points.", "Between 0.5 and 5 eV, a small sphere of it in water absorbs with its most prominent peak at 3.04 eV, where its cross-section for each volume is 47 μm² per μm³ and ε is −3.1 + 4.1i for the polarisation that absorbs most. The sphere's plasmon needs ε₁ near −3.5 and a small ε₂.", "From 1.81 eV to 2.24 eV the crystal is hyperbolic: ε₁ is negative for one polarisation and positive for another, and in both larger in size than ε₂. The loss matters least at 2.04 eV, where ε is −16 + 15i along a, −15 + 7.6i along b and 9.6 + 7.0i along c. Its lower end is set by the positive ε₁, and just beyond it ε is 6.9 + 6.9i along c. Its upper end is set by the positive ε₁, and just beyond it ε is 9.4 + 9.6i along c. The next widest such range is from 2.73 to 2.95 eV."]}, "run_times": {"this_property": ["r²SCAN single point with independent-particle optics (4 atoms, 768 k-points, 384-point k-mesh for the optics, 59 bands, k·p interpolation between the k-points): 57 s on 4 vCPUs (AMD EPYC)."]}}